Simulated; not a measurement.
{"formula": "BaAl4", "space_group": "I4/mmm", "property": "Seebeck coefficient against doping and temperature", "of": {"carriers": "electrons"}, "method": {"name": "Boltzmann equation at a constant relaxation time, on r²SCAN's bands with spin–orbit coupling", "program": "The DFT code and BoltzTraP2 26.3.1", "known_error": "In our tests on six undoped semimetals at 300 K, it had the wrong sign in four, and missed the measured coefficients by 9 to 177 μV/K. In later tests with the DFT code on ScAs and WSi₂, whose bands overlap by over 1 eV, it had the right signs, and missed their small coefficients by up to 7 μV/K. Our only test on a doped crystal whose bands overlap by over 0.1 eV in r²SCAN was Cu₃SbSe₄, which is really a semiconductor, and there it missed measured coefficients by up to 340 μV/K."}, "notes": ["Each mass is that of one parabolic band with as many electrons and the same conductivity or Seebeck coefficient. Those are of the electrons alone, and count the undoped crystal's own among them.", "The values without an axis are for grains of all orientations side by side.", "While one sign of carrier conducts, the coefficient depends on how the relaxation time changes with energy, and not on its length. The second set of values has scattering in proportion to the density of states, which in doped crystals missed measurements by more, nearly always falling short, and sometimes had the wrong sign. Among undoped semimetals it had the measured sign in CoSi, NbP, NbAs, TaAs and ScAs, but on r²SCAN's bands not in Fe₂VAl.", "Doping only moves the Fermi level in the static crystal's bands, which is crude at 10²¹ per cm³. Phonon drag and polarons are left out, and whether the crystal can be so doped or so heated isn't calculated."], "caution": "Some of these results are doubtful; see the notes after them.", "values": {"seebeck_coefficient_microvolt_per_K": null}, "structure": {"cell": {"a": 4.57, "c": 11.315}, "sites": [["Ba", "2a", 0, 0, 0], ["Al", "4d", 0, 0.5, 0.25], ["Al", "4e", 0, 0, 0.3805]], "relaxed_in": "r²SCAN", "starting_structure": "a calculated one from the Materials Project"}, "ground_state": {"method": "r²SCAN", "program": "dft", "energy_above_hull_meV_per_atom": 0, "magnetic_order": "none"}, "notes_on_the_results": {"notes": ["The interpolation misses further points by about 24 meV, which is more than our check allows. So the figures are only a guide, and aren't counted as this crystal's values.", "The undoped crystal's own electrons and holes change the coefficient by 10 μV/K or more up to 10²¹ per cm³ at 300 K, up to 10²¹ at 600 K and up to 10²¹ at 900 K, and the second set's often at heavier doping and lower temperature too. Those values hang on the overlap, and on giving electrons and holes the same relaxation time. r²SCAN can close a real gap.", "The bands have an overlap of 0.75 eV, against an overlap of 0.75 eV without spin–orbit coupling. A narrow gap or an overlap can change much with the method, and these results with it.", "Within 0.3 eV of their bottom, the conduction bands have minima at a point near k = (0.11, 0.11, 0.02) (6 valleys), at a point near k = (0.3, 0, 0.42) (8 valleys, 0.15 eV higher) and at a point near k = (0.38, 0, 0.6) (8 valleys, 0.20 eV higher). Here k is in the reciprocal axes of the conventional cell. Valleys with a barrier of under 15 meV between them count as one.", "BoltzTraP2 interpolated the bands from 774 k-points that symmetry leaves distinct, and misses further points in and around the overlap by about 24 meV.", "If the real crystal has a gap, even HSE06 may leave it too narrow or closed, since the structure was relaxed without one, which can move the bonds that set it.", "The undoped values hang on the overlap, and the coefficient above all on the assumption that electrons and holes have the same relaxation time.", "The highest power factor is sought among the dopings of 10¹⁷ to 10²¹ per cm³ that give the coefficient the carriers' own sign, and leave the Fermi level within 0.5 eV of the overlap. At 300, 600 and 900 K it is still rising at one of those limits. At 300, 600 and 900 K its coefficient is under 100 μV/K in size, so the carriers' own conduction of heat would leave a poor thermoelectric."]}, "run_times": {"this_property": ["r²SCAN+SOC single point with band energies, 4 runs (5 atoms, 512 k-points): from 8 s (bands at 48 k-points) to 15 s (bands at 263 k-points) on 16 vCPUs (AMD EPYC), summing to 51 s.", "BoltzTraP2, band interpolation and Boltzmann transport (5 atoms, 7 bands, 774 irreducible k-points): 37 s on 4 vCPUs (AMD EPYC).", "BoltzTraP2, band interpolation and search for valleys (5 atoms, 7 bands, 774 irreducible k-points): 31 s on 4 vCPUs (AMD EPYC).", "Together these used 18 vCPU-minutes."]}}